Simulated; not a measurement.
{"formula": "SnP4O12", "space_group": "Pbcn", "property": "relaxed structure and formation energy", "method": {"name": "r²SCAN", "program": "dft", "known_error": "On oxides and halides in our tests, it missed measured formation enthalpies by 0.07 eV per atom and volumes by 1% on average. Its competing phases and elements may have used any of our builds. Put on one zero, their energies agreed within 0.13 meV per atom in nine of ten, but about one magnetic run in fifty ended in another state."}, "notes": ["The values with spin–orbit coupling rest on a further run, with no atom moved. All the others leave it out.", "The hull is built from a list of measured and predicted phases of these elements, in the same method. Most of those were relaxed by a learned potential and then loosely by DFT, which in a few left the potential's cell as it was.", "A label such as P1 counts that element's sites, in the structure's order.", "The formation energy is relative to grey Sn, black P (measured enthalpies usually start from red P or else from white P, which lies higher) and O₂ molecules.", "The relaxed crystal is itself among the listed phases, one from the Materials Project.", "The gap in r²SCAN is typically 20 to 30% too narrow, by our tests."], "structure": {"cell": {"a": 13.205, "b": 7.893, "c": 9.172}, "sites": [["Sn", "4c", 0, 0.1621, 0.25], ["P", "8d", 0.1498, 0.3339, 0.0028], ["P", "8d", 0.1475, 0.0422, 0.5178], ["O", "8d", 0.0675, 0.0328, 0.6346], ["O", "8d", 0.0708, 0.3295, 0.1224], ["O", "8d", 0.1201, 0.1521, 0.3895], ["O", "8d", 0.1353, 0.436, 0.8732], ["O", "8d", 0.1749, 0.1391, 0.9602], ["O", "8d", 0.2462, 0.1164, 0.5886]], "relaxed_in": "r²SCAN", "before_relaxation": {"source": "a calculated one from the Materials Project", "space_group": "Pbcn", "cell": {"a": 13.173, "b": 8.307, "c": 9.397}, "sites": [["Sn", "4c", 0, 0.1471, 0.25], ["P", "8d", 0.1473, 0.3216, 0.0065], ["P", "8d", 0.1506, 0.0398, 0.5182], ["O", "8d", 0.0687, 0.0364, 0.6323], ["O", "8d", 0.0703, 0.314, 0.1281], ["O", "8d", 0.1231, 0.1378, 0.3872], ["O", "8d", 0.1258, 0.4119, 0.8766], ["O", "8d", 0.1814, 0.136, 0.9707], ["O", "8d", 0.2487, 0.1169, 0.587]]}}, "values": {"formation_energy_eV_per_atom": -2.169, "energy_above_hull_meV_per_atom": 19, "cohesive_energy_eV_per_atom": 5.16, "band_gap_eV": 4.53, "gap_is_direct": true, "least_direct_gap_eV": 4.53, "density_g_per_cm3": 3.02, "volume_Å3_per_atom": 14.06, "magnetic_order": "none", "formation_energy_with_spin_orbit_eV_per_atom": -2.168, "band_gap_with_spin_orbit_eV": 4.54, "least_direct_gap_with_spin_orbit_eV": 4.54, "dimensions_of_bonding": 3, "is_polar": false, "nearest_neighbours_Å": {"P–O": 1.45, "Sn–O": 2.0}, "neighbours": {"Sn": "6 O (2 at 2.00, 2 at 2.04 and 2 at 2.07 Å) [SnO₆ octahedron, angles 84 to 97°]", "P1 and P2": "4 O at 1.45 to 1.63 Å", "O1, O2 and O3": "1 P at 1.51 Å and 1 Sn at 2.00 to 2.07 Å (P–O–Sn 134 to 140°)", "O4": "1 P at 1.45 Å", "O5 and O6": "2 P at 1.57 to 1.63 Å (126 to 138° apart)"}, "lowest_mixture_of_other_formulas": [{"formula": "SnP2O7", "space_group": "P-1", "share_of_atoms": 0.588, "formation_energy_eV_per_atom": -2.238, "structure_is_from": "the Materials Project"}, {"formula": "P2O5", "space_group": "Pnma", "share_of_atoms": 0.412, "formation_energy_eV_per_atom": -2.118, "structure_is_from": "the Materials Project"}], "energy_above_that_mixture_meV_per_atom": 19}, "notes_on_the_results": {"notes": ["DFT reaches this structure both by itself and after a learned potential has taken the relaxation's first steps. No distortion of lower symmetry was looked for, except any that an order of spins or orbitals brings, so the crystal may be unstable against one.", "Through its 6 O, Sn shares corners with 6 P. Through its 4 O, P1 shares corners with 1 Sn and 2 P (P–O–P 126 to 138°). Through its 4 O, P2 shares corners with 2 Sn and 2 P (P–O–P 126 to 138°).", "Another structure of this formula, one from the Materials Project in space group C2/c, lies 1 meV per atom above the crystal, which counts as a tie, and its volume is about 8% smaller.", "No moments survive from a start with parallel spins.", "The band gap is direct, at Γ."]}, "run_times": {"relaxation_and_ground_state": ["The learned potential PET-MAD, first guess at the structure, which DFT may not use (68 atoms): 24 s on 4 vCPUs (AMD EPYC).", "r²SCAN single point, 3 runs (68 atoms): from 19 s (12 k-points, spin-polarised) to 24 s (54 k-points) on 16 vCPUs (AMD EPYC), summing to 62 s.", "r²SCAN single point (68 atoms, 8 k-points): 23 s on 4 vCPUs (AMD EPYC).", "r²SCAN relaxation, 2 runs (68 atoms): 22 s (12 k-points, 7 steps) and 38 s (8 k-points, 10 steps) on 16 vCPUs (AMD EPYC).", "r²SCAN single point with band energies, 2 runs (68 atoms, 12 k-points): 12 s (bands at 4 k-points) and 32 s (bands at 47 k-points) on 16 vCPUs (AMD EPYC).", "r²SCAN+SOC single point with band energies, 2 runs (68 atoms, 8 k-points, bands at 12 k-points): 54 to 64 s each on 16 vCPUs (AMD EPYC).", "Together these used 79 vCPU-minutes."]}}